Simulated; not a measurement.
{"formula": "MgZn2WO6", "space_group": "R3", "property": "dielectric response", "method": {"name": "r²SCAN perturbation theory, at 0 K", "program": "dft", "known_error": "In our tests against measurements, in r²SCAN, electronic permittivities under 5, in transition metals' compounds, were typically 10% off (4 crystals), and static ones from 20 to 40 were 16% off (20, mostly measured at room temperature)."}, "notes": ["The indices and the reflectance, at normal incidence, hold well below the gap and above the vibrations, and the polarisability is by Clausius and Mossotti's relation. A single permittivity is a mean over directions, and the single index and the reflectance follow from the mean electronic permittivity. The principal indices are listed lowest first, and the birefringence is their spread.", "Tensors have x along a and y in the plane of a and b, and a Born tensor is that of the atom at its site's listed position, with a row for each direction of the field. An element's sites are numbered in the structure's order.", "The listed frequencies are harmonic, at Γ and transverse, with each degenerate set given once. Stability away from Γ wasn't calculated.", "The static permittivity is for a cell that keeps its shape, so it leaves out any part from a piezoelectric strain.", "The values leave out spin–orbit coupling.", "The remaining notes are on the crystal's structure and ground state.", "In a wide-gap oxide of Ti, V, Nb, Ta, Mo or W, the gap in r²SCAN is typically 0 to 15% below the measured edge of absorption, by our tests."], "caution": "Some of these results are doubtful; see the notes after them.", "values": {"static_permittivity": 23.1, "electronic_permittivity": 4.63, "ionic_permittivity": 18.4, "refractive_index": 2.15, "principal_refractive_indices": [2.137, 2.16, 2.16], "birefringence": 0.023, "reflectance_below_the_gap": 0.134, "electronic_polarisability_Å3_per_formula_unit": 13.9, "static_permittivity_tensor": [[16.5, 0, 0], [0, 16.5, 0], [0, 0, 36.2]], "electronic_permittivity_tensor": [[4.67, 0, 0], [0, 4.67, 0], [0, 0, 4.57]], "born_charges_e": [{"site": "Mg", "mean": 2.57, "tensor": [[2.54, 0.43, 0], [-0.43, 2.54, 0], [0, 0, 2.65]]}, {"site": "Zn1", "mean": 2.22, "tensor": [[2.49, -0.28, 0], [0.28, 2.49, 0], [0, 0, 1.67]]}, {"site": "Zn2", "mean": 2.5, "tensor": [[2.28, -0.37, 0], [0.37, 2.28, 0], [0, 0, 2.95]]}, {"site": "W", "mean": 7.03, "tensor": [[7.08, 0.58, 0], [-0.58, 7.08, 0], [0, 0, 6.93]]}, {"site": "O1", "mean": -2.4, "tensor": [[-1.83, 0.4, -0.57], [0.49, -2.84, 0.82], [-0.53, 0.57, -2.52]]}, {"site": "O2", "mean": -2.38, "tensor": [[-2.06, -0.93, -0.7], [-0.79, -2.86, -0.97], [-0.79, -1.05, -2.22]]}], "infrared_active_frequencies_cm-1": [66, 144, 161, 179, 246, 247, 256, 311, 334, 376, 381, 426, 497, 505, 585, 616, 663, 828], "permittivity_that_each_adds": [2.69, 1.38, 3.95, 0.01, 1.15, 3.27, 1.0, 0.04, 0.22, 0.0, 2.72, 0.0, 0.82, 0.33, 0.11, 0.22, 0.49, 0.03], "other_optical_frequencies_cm-1": [], "highest_polar_longitudinal_frequency_cm-1": 847}, "structure": {"cell": {"a": 5.166, "c": 13.817}, "sites": [["Mg", "3a", 0, 0, 0], ["Zn", "3a", 0, 0, 0.2451], ["Zn", "3a", 0, 0, 0.709], ["W", "3a", 0, 0, 0.4974], ["O", "9b", 0.0178, 0.7167, 0.5931], ["O", "9b", 0.0376, 0.3449, 0.0958]], "relaxed_in": "r²SCAN", "starting_structure": "a calculated one from the Alexandria database"}, "ground_state": {"method": "r²SCAN", "program": "dft", "energy_above_hull_meV_per_atom": 65, "magnetic_order": "none"}, "notes_on_the_results": {"notes": ["The k-mesh may be coarse for the vibrations. It wasn't refined further, since a small error in their forces would change the static permittivity by under 4%.", "Of the 18.4 that the ions add to the mean permittivity, 3.95 comes from the vibration at 161 cm⁻¹ (kinetic energy 73% Zn and 23% O), 3.27 from that at 247 cm⁻¹ (51% O, 23% Mg and 20% W) and 2.72 from that at 381 cm⁻¹ (82% O and 10% Zn). The lowest vibration that adds 0.1 or more is at 66 cm⁻¹ (85% Zn), and adds 2.69. The polar vibrations' mean frequency, weighted by what each adds and taken over inverse squares, is 139 cm⁻¹.", "The lowest optical vibration's kinetic energy is 85% Zn, and the highest one's 100% O."]}, "run_times": {"this_property": ["r²SCAN DFPT Γ-point phonons, permittivity and Born charges with their ground state (10 atoms, 98 k-points, further k-points of its own for the field's response): 35 s on 16 vCPUs (Intel Xeon)."]}}